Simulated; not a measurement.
{"formula": "YMnGaO5", "space_group": "Pbam", "property": "effective masses", "method": {"name": "r²SCAN+U without spin–orbit coupling or phonons, as the bare bands' conductivity masses, averaged over each edge's carriers at 300 K", "program": "The DFT code and BoltzTraP2 26.3.1", "known_error": "We have no test on magnets, whose masses depend strongly on the functional and the U."}, "notes": ["A carrier's mass is the harmonic mean over directions.", "The distance to the next band is the least at one k-point, among the states within 0.1 eV of the edge.", "A density-of-states mass is that of one band with both spins which would hold as many carriers.", "The moments are held in their order, which a real crystal may have lost at 300 K. Another order, even of nearly the same energy, can halve or double a heavy mass.", "These masses can depend strongly on the U, and with the same U two codes differed by a quarter in one of our tests. Real carriers in such a crystal may hop as small polarons, which are left out.", "Coordinates of k are in the reciprocal axes of the conventional cell.", "The remaining notes are on the crystal's structure and ground state.", "In our tests on oxides, the gap in r²SCAN with a U missed measured ones by 0.5 eV on average, and was about as often too wide as too narrow.", "r²SCAN+U can choose the wrong magnetic order, or give one to a crystal that really has none."], "caution": "Some of these results are doubtful; see the notes after them.", "structure": {"cell": {"a": 7.269, "b": 8.466, "c": 5.672}, "sites": [["Y", "4g", 0.1339, 0.3311, 0], ["Mn", "4e", 0, 0, 0.2516], ["Ga", "4h", 0.1081, 0.646, 0.5], ["O", "4f", 0, 0.5, 0.2719], ["O", "4g", 0.1604, 0.057, 0], ["O", "4h", 0.1508, 0.0697, 0.5], ["O", "8i", 0.106, 0.7948, 0.2438]], "relaxed_in": "r²SCAN+U (U = 1.7 eV on Mn)", "starting_structure": "a calculated one from the Materials Project"}, "values": {"electron_mass_mₑ": 0.74, "electron_masses_by_direction_mₑ": {"along b": 0.55, "along a": 0.81, "along c": 1.0}, "electron_density_of_states_mass_mₑ": 0.47, "effective_density_of_conduction_states_at_300_K_per_cm3": 8.1e+18, "conduction_bottom_at": "Γ", "distance_to_the_next_conduction_band_of_its_spin_eV": 0.37, "distance_to_the_conduction_bottom_of_the_other_spin_eV": 0.41, "hole_mass_mₑ": 2.8, "hole_masses_by_direction_mₑ": {"along c": 1.3, "along b": 4.8, "along a": 10}, "hole_density_of_states_mass_mₑ": 5.4, "effective_density_of_valence_states_at_300_K_per_cm3": 3.1e+20, "valence_top_at": "Γ", "distance_to_the_next_valence_band_of_its_spin_eV": 0.0, "distance_to_the_valence_top_of_the_other_spin_eV": 0.06}, "ground_state": {"method": "r²SCAN+U", "program": "dft", "energy_above_hull_meV_per_atom": 0, "magnetic_order": "ferromagnetic", "kind_of_order_is_decided_in_this_method": false}, "notes_on_the_results": {"notes": ["HSE06 puts the valence top at zone-boundary point k = (0, 0, 0.5), so the holes' masses may differ from these.", "The remaining notes are on the crystal's structure and ground state.", "The magnetic order is undecided, since the lowest states are too close to rank with confidence.", "The gap depends on the order: in r²SCAN+U and on the same k-points, another state, with opposed spins and no net moment, has a gap that is 0.26 eV wider."]}, "run_times": {"this_property": ["r²SCAN+U single point with band energies, 9 runs (32 atoms, 128 k-points, spin-polarised): from 31 s (bands at 1 k-point) to 83 s (bands at 160 k-points) on 16 vCPUs (AMD EPYC), summing to 8.7 min.", "BoltzTraP2, band interpolation and Boltzmann transport (32 atoms, 21 bands, 540 irreducible k-points): 16 s on 4 vCPUs (Intel Xeon).", "Together these used 2.3 vCPU-hours."]}}